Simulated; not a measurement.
{"formula": "BaMg6Bi4", "space_group": "I4/mmm", "property": "plasma frequency and Fermi velocity", "method": {"name": "r²SCAN+rVV10", "program": "The DFT code and BoltzTraP2 26.3.1", "known_error": "In our tests on 28 metals, its plasma frequencies missed the measured ones by 13% in the median and were mostly too high, most of all in the magnets Fe and FeSn, at 1.7 and 2.6 times the measured."}, "notes": ["BoltzTraP2 interpolated the bands from 456 irreducible k-points. The sums over the Fermi surface are at 300 K, without spin–orbit coupling. The plasma frequency is Drude's, unscreened. All electrons are taken to have one mean free path λ, which isn't calculated. Correlations that make electrons heavier are left out."], "values": {"plasma_frequency_eV": 2.74, "rms_fermi_velocity_1e5_m_per_s": 4.33, "resistivity_times_mean_free_path_1e-16_ohm_m2": 29.8, "lowest_plasma_frequency_eV": 2.62, "highest_plasma_frequency_eV": 2.95, "resistivity_times_mean_free_path_along_best_axis_1e-16_ohm_m2": 28.7, "resistivity_times_mean_free_path_along_worst_axis_1e-16_ohm_m2": 30.4}, "structure": {"cell": {"a": 4.672, "c": 30.162}, "sites": [["Ba", "2a", 0, 0, 0], ["Mg", "4d", 0, 0.5, 0.25], ["Mg", "8g", 0, 0.5, 0.1196], ["Bi", "4e", 0, 0, 0.1853], ["Bi", "4e", 0, 0, 0.439]], "relaxed_in": "r²SCAN+rVV10", "starting_structure": "a calculated one from the Alexandria database"}, "ground_state": {"method": "r²SCAN+rVV10", "program": "dft", "energy_above_hull_meV_per_atom": 117, "magnetic_order": "none"}, "notes_on_the_results": {"notes": ["The plasma frequency is 2.62 eV in the ab plane and 2.95 along c, with a root mean square of 2.74. On their own k-mesh, these sums have 0.46 states per eV and atom at the Fermi level.", "The resistivity times λ is 30.4 × 10⁻¹⁶ Ω m² in the ab plane and 28.7 along c, with a harmonic mean of 29.8."]}, "run_times": {"this_property": ["r²SCAN+rVV10 single point with band energies, 7 runs (11 atoms, 144 k-points): from 6 s (bands at 35 k-points) to 51 s (bands at 320 k-points) on 16 vCPUs, summing to 3.0 min.", "BoltzTraP2, band interpolation and Boltzmann transport, 4 runs (11 atoms, 4 bands): from 2 s (35 irreducible k-points) to 7 s (456 irreducible k-points) on 4 vCPUs (Intel Xeon), summing to 14 s.", "Together these used 48 vCPU-minutes."]}}